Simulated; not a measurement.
{"formula": "SrZnVF6", "space_group": "P312", "property": "band gap", "method": {"name": "HSE06, without phonons or spin–orbit coupling", "program": "dft", "known_error": "In our tests on 44 magnetic insulators of 3d metals, HSE06 missed the measured gap, mostly an edge of absorption, by 0.7 eV on average, and was usually too wide."}, "notes": ["The least direct gap is taken within one spin.", "Excitations within a partly filled d shell can absorb light far below this gap.", "The remaining notes are on the crystal's structure and ground state.", "r²SCAN+U can choose the wrong magnetic order, or give one to a crystal that really has none."], "caution": "The crystal's structure or ground state is in some doubt; see the notes after the results.", "structure": {"cell": {"a": 5.391, "c": 5.187}, "sites": [["Sr", "1a", 0, 0, 0], ["Zn", "1d", "1/3", "2/3", 0.5], ["V", "1f", "2/3", "1/3", 0.5], ["F", "6l", 0.007, 0.3628, 0.2852]], "relaxed_in": "r²SCAN+U (U = 1 eV on V)", "starting_structure": "a calculated one from the Alexandria database"}, "values": {"band_gap_eV": 2.89, "gap_type": "indirect, but nearly direct", "valence_top_at": "L", "conduction_bottom_at": "Γ", "least_direct_gap_eV": 2.92, "least_direct_gap_at": "Γ", "sizes_of_the_largest_moments_within_atomic_spheres_μB": {"V": 2.29}}, "ground_state": {"method": "r²SCAN+U", "program": "dft", "energy_above_hull_meV_per_atom": 32, "band_gap_eV": 1.85, "magnetic_order": "ferromagnetic", "kind_of_order_is_decided_in_this_method": false}, "notes_on_the_results": {"notes": ["Both edges belong to the majority spin.", "The remaining notes are on the crystal's structure and ground state.", "The magnetic order is undecided, since the lowest states are too close to rank with confidence.", "The gap depends on the order: in r²SCAN+U and on the same k-points, another state, with opposed spins and no net moment, has a gap that is 0.09 eV wider."]}, "run_times": {"this_property": ["HSE06 single point with band energies (9 atoms, 4×4×4 k-mesh, bands at 2 k-points, spin-polarised): 35 s on 16 vCPUs (AMD EPYC)."]}}